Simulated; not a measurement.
{"formula": "Ca2AlRuO6", "space_group": "P4/mmm", "property": "magnetic ground state among collinear orders", "method": {"name": "r²SCAN", "program": "dft", "known_error": "On insulators without a U in our tests, it told rightly whether a magnet has a net moment or is an antiferromagnet in 124 of 135, missed measured ordered moments by 0.4 μB on average, and gave an order to 9 of 22 that really have none. Its competing phases and elements may have used any of our builds. Put on one zero, their energies agreed within 0.13 meV per atom in nine of ten, but about one magnetic run in fifty ended in another state."}, "notes": ["The moments are spins alone, and a site's is that within a sphere whose radius is about 0.4 of its atom's shortest bond. That holds only a third to three quarters of a 4d or 5d ion's spin.", "A label such as O3 counts that element's sites, in the structure's order."], "caution": "Some of these results are doubtful; see the notes after them.", "structure": {"cell": {"a": 5.359, "c": 3.788}, "sites": [["Ca", "2e", 0, 0.5, 0.5], ["Al", "1a", 0, 0, 0], ["Ru", "1c", 0.5, 0.5, 0], ["O", "1b", 0, 0, 0.5], ["O", "1d", 0.5, 0.5, 0.5], ["O", "4j", 0.2479, 0.2479, 0]], "relaxed_in": "r²SCAN", "starting_structure": "a calculated one from the Alexandria database"}, "values": {"magnetic_order": "antiferromagnetic", "kind_of_order_is_decided_in_this_method": true, "net_moment_μB_per_formula_unit": 0.0, "site_moments_μB": {"Ru": [1.35, -1.35], "O3": [0.13, -0.13]}, "list_of_orders": [{"order": "the ground state's order (spins opposed in all of the Ru–Ru pairs at 3.82 Å and all at 5.35 Å)", "energy_meV_per_magnetic_atom": -158}, {"order": "spins opposed in all of the Ru–Ru pairs at 3.82 Å and half at 5.35 Å", "energy_meV_per_magnetic_atom": -135}, {"order": "spins opposed in all of the Ru–Ru pairs at 3.82 Å and none at 5.35 Å", "energy_meV_per_magnetic_atom": -108}, {"order": "spins opposed in none of the Ru–Ru pairs at 3.82 Å and all at 5.35 Å", "energy_meV_per_magnetic_atom": -46}, {"order": "parallel spins", "energy_meV_per_magnetic_atom": 0}]}, "ground_state": {"method": "r²SCAN", "program": "dft", "energy_above_hull_meV_per_atom": 60}, "notes_on_the_results": {"notes": ["By their coarse meshes of k-points, the list's energies can be several meV off.", "Spins are opposed in all of the Ru–Ru pairs at 3.79 Å and in all at 5.36 Å. The spins form alternating (111) layers, 2.7 Å apart. The pairs that O bridges at over 140° are Ru–O–Ru at 3.79 Å (180°), all opposed.", "This is the lowest state found from seven collinear starts. The list's distances and energies, per Ru, are from rougher runs with fewer k-points, on the structure relaxed from parallel spins. With the two compared states relaxed and with the full k-points, this state lies 167 meV per Ru below parallel spins. The list leaves out further states, from −27 up.", "Without a U, the gap in r²SCAN of a compound with moments on an open d shell can be several times too narrow.", "The ground state leaves out spin–orbit coupling, which is strong on Ru, and can change or remove the moments, and with them the order and any gap."]}}